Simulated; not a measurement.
{"formula": "Na2CuCrF7", "space_group": "Pnma", "property": "band gap", "method": {"name": "HSE06, without phonons or spin–orbit coupling", "program": "dft", "known_error": "In our tests on 44 magnetic insulators of 3d metals, HSE06 missed the measured gap, mostly an edge of absorption, by 0.7 eV on average, and was usually too wide."}, "notes": ["Whether the gap is direct is judged in the zone of the magnetic cell, which is twice as large as the crystal's primitive cell and folds its bands.", "Excitations within a partly filled d shell can absorb light far below this gap.", "The remaining notes are on the crystal's structure and ground state.", "r²SCAN+U can choose the wrong magnetic order, or give one to a crystal that really has none."], "caution": "The crystal's structure or ground state is in some doubt; see the notes after the results.", "values": {"band_gap_eV": 4.33, "gap_type": "direct", "least_direct_gap_eV": 4.33, "sizes_of_the_largest_moments_within_atomic_spheres_μB": {"Cr": 2.42, "Cu": 0.83}}, "structure": {"cell": {"a": 10.31, "b": 7.033, "c": 7.535}, "sites": [["Na", "4a", 0, 0, 0], ["Na", "4c", 0.2509, 0.25, 0.2814], ["Cu", "4b", 0, 0, 0.5], ["Cr", "4c", 0.2391, 0.25, 0.7874], ["F", "4c", 0.0035, 0.25, 0.4058], ["F", "4c", 0.1552, 0.25, 0.0167], ["F", "4c", 0.3278, 0.25, 0.5608], ["F", "8d", 0.1223, 0.0494, 0.7333], ["F", "8d", 0.1469, 0.5453, 0.3506]], "relaxed_in": "r²SCAN+U (U = 1 eV on Cr)", "starting_structure": "a calculated one from the Materials Project"}, "ground_state": {"method": "r²SCAN+U", "program": "dft", "energy_above_hull_meV_per_atom": 8, "band_gap_eV": 1.17, "magnetic_order": "antiferromagnetic"}, "notes_on_the_results": {"notes": ["The remaining notes are on the crystal's structure and ground state.", "In its magnetic order, a distortion shifts atoms by up to 0.02 Å, which is averaged out in the structure that is given."]}, "run_times": {"this_property": ["HSE06 single point with band energies (88 atoms, 4 k-points, bands at 2 k-points, spin-polarised): 1.8 min on 32 vCPUs (AMD EPYC)."]}}